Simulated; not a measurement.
{"material": "P-6m2 MoC(11-20) on P6₃/mmc Zr(0001)", "family": "joints between two conductors", "design": {"substrate": "Zr", "film": "MoC", "fit": 1}, "method": "One abrupt interface between two stoichiometric slabs in vacuum, at 0 K, with the film strained to the substrate. Indices are on the axes of each space group's standard setting. Each crystal was relaxed beforehand in r²SCAN+rVV10 in VASP. The learned potential PET-MAD ranked its faces and endings, and with D3 chose the arrangement, and but for magnetic metals and some other magnets set the film's thinning and inner displacements and each slab's far face, which DFT holds as they are. r²SCAN+rVV10 in our DFT code (PAW, 480 eV, dipole correction) relaxed up to 6 Å on each side of the interface, and the same atoms of each slab alone, for up to three pairs of endings. The values are those of the pair with the highest work of separation less the cost of its two cuts, which is the potential's less what the bare slabs gain in DFT.", "check_against_measurements": {"summary": "The works were compared with published values for 30 pairs. The 6 pairs of solid elements, whose values rest on estimated surface energies, were 0.27 J/m² off (root mean square), but the 24 of a metal on a carbide, nitride or boride, mostly measured as liquid drops and then raised by 28% (the median by which the solid metals' calculated surface energies exceed their liquids' measured surface tensions), were 1.3 J/m² too high on average, and their differences hardly beat predicting none (1.15 against 1.26 J/m²). The work functions of 41 faces, nearly all of elements, were 0.31 eV off, and 0.11 eV too low on average. Works between other compounds, and the distance, are unchecked. About a fifth of the library was added after this comparison: most of its magnets, ordered alloys and semimetals, every crystal of over 24 atoms, and those with Pr, Nd or a noble gas.", "properties": {"work of separation": {"bar": "missed, with an error in a change of 1.18 J/m², against a bar of 0.45 and 1.44 for predicting no change", "least_change_taken_as_resolved": "1.45 J/m²"}, "contact potential": {"bar": "missed, with an error in a change of 0.41 eV, against a bar of 0.30 and 0.82 for predicting no change", "least_change_taken_as_resolved": "0.45 eV"}}}, "warnings": ["Nothing tests how far the two crystals would react in time, or whether this interface could be grown. Other faces, endings or oxygen contents can give very different values."], "substrate": {"formula": "Zr", "space_group": "P6_3/mmc", "lattice_lengths_A": [3.236, 3.236, 5.14], "face": "(0001)", "cells_in_the_ending": 1, "outer_planes_before_relaxing": "Zr, Zr at 2.6 Å", "bare_work_function_eV": 4.38}, "film": {"formula": "MoC", "space_group": "P-6m2", "lattice_lengths_A": [2.909, 2.909, 2.82], "face": "(11-20)", "cells_in_the_ending": 1, "outer_planes_before_relaxing": "MoC, MoC at 1.5 Å, MoC at 2.9 Å", "on_the_relaxed_bare_face": "each element's outermost atom lies at a depth of 0.0 Å for Mo and 0.1 Å for C", "note": "The lattice lengths are the unstrained crystal's, and the bare levels the strained film's.", "bare_work_function_eV": 4.29}, "fit": "2 cells of MoC(11-20) on 3 of Zr(0001), with [1-101] along [1-100], in 27.2 Å² and 47 atoms; the film is strained by −0.6% and −3.6% in the plane and +1.3% along its normal", "values": {"work_of_separation_J_per_m2": 4.72, "shortest_distance_across_A": 2.13, "contact_potential_eV": -0.1}, "standard_errors": {}, "definitions": {"work_of_separation_J_per_m2": "The energy to part the interface into two relaxed slabs, with the film still strained.", "shortest_distance_across_A": "The shortest distance between an atom of the substrate and one of the film.", "contact_potential_eV": "The film's work function less the substrate's, on the bare faces that join."}, "search": ["the learned potential PET-MAD, with D3's dispersion, relaxed 32 placings, and has a work of separation of 5.00 J/m² for this one", "Zr ends, before relaxing and in one cell of its face, in Zr, Zr at 2.6 Å", "MoC ends, before relaxing and in one cell of its face, in MoC, MoC at 1.5 Å, MoC at 2.9 Å"], "other_endings": [], "bonding": "shortest distance across 2.13 Å (C–Zr, the film's atom first); contacts within 1.17 times their covalent radii and 0.7 Å of both atoms' shortest: C–Zr 14.7 per nm² at 2.13–2.77 Å, Mo–Zr 14.7 per nm² at 2.65–2.96 Å", "structure": {"cell_A": [[0.0, 5.605, 0.0], [-4.854, -2.803, 0.0], [0.0, 0.0, 35.84]], "symbols": "Zr Zr Zr Zr Zr Zr Zr Zr Zr Zr Zr Zr Zr Zr Zr Mo C Mo C Mo C Mo C Mo C Mo C Mo C Mo C Mo C Mo C Mo C Mo C Mo C Mo C Mo C Mo C", "substrate_atoms": 15, "positions_from_the_learned_potential_A": [[-1.63, 0.93, 6.72], [-3.24, 1.87, 9.15], [-1.62, 0.93, 11.76], [-3.25, 1.7, 14.29], [-1.52, 1.14, 17.13], [-3.25, -1.87, 6.72], [-4.85, -0.94, 9.15], [-3.24, -1.87, 11.76], [-0.15, 1.94, 14.3], [-3.26, 3.7, 16.55], [-0.01, 3.74, 6.72], [-1.62, 4.67, 9.15], [-0.0, 3.74, 11.76], [-1.48, -0.85, 14.36], [-4.66, 0.76, 17.12], [-3.19, 0.54, 29.12], [-0.28, 3.9, 29.02], [-1.95, 3.99, 27.73], [-3.98, -0.91, 27.74], [-3.17, 0.5, 26.26], [-0.34, 4.01, 26.26], [-1.95, 4.0, 24.8], [-3.99, -0.89, 24.79], [-3.17, 0.5, 23.31], [-0.35, 4.01, 23.33], [-1.95, 4.0, 21.87], [-3.99, -0.9, 21.83], [-3.18, 0.49, 20.35], [-0.34, 4.01, 20.41], [-4.38, 2.63, 19.03], [-4.03, -0.91, 18.65], [-0.77, 1.95, 29.12], [-2.7, 2.5, 29.02], [-4.37, 2.58, 27.73], [-1.55, 0.49, 27.74], [-0.74, 1.9, 26.26], [-2.77, 2.61, 26.26], [-4.38, 2.6, 24.8], [-1.56, 0.51, 24.79], [-0.74, 1.9, 23.31], [-2.77, 2.61, 23.33], [-4.38, 2.6, 21.88], [-1.56, 0.52, 21.85], [-0.73, 1.91, 20.34], [-2.75, 2.59, 20.39], [-1.96, 4.04, 18.99], [-1.5, 0.4, 19.13]], "relaxed_positions_A": [[-1.63, 0.93, 6.72], [-3.24, 1.87, 9.15], [-1.62, 0.93, 11.76], [-3.23, 1.64, 14.29], [-1.45, 1.21, 17.11], [-3.25, -1.87, 6.72], [-4.85, -0.94, 9.15], [-3.24, -1.87, 11.76], [-0.16, 1.95, 14.26], [-3.33, 3.66, 16.53], [-0.01, 3.74, 6.72], [-1.62, 4.67, 9.15], [0.0, 3.74, 11.76], [-1.42, -0.85, 14.43], [-4.57, 0.77, 17.15], [-3.22, 0.56, 29.15], [-0.3, 3.91, 29.05], [-1.97, 4.0, 27.76], [-4.0, -0.9, 27.76], [-3.19, 0.51, 26.29], [-0.37, 4.02, 26.29], [-1.98, 4.01, 24.83], [-4.01, -0.88, 24.82], [-3.19, 0.5, 23.34], [-0.37, 4.02, 23.35], [-1.98, 4.0, 21.89], [-4.01, -0.88, 21.85], [-3.19, 0.49, 20.37], [-0.36, 4.0, 20.43], [-4.4, 2.61, 19.05], [-4.07, -0.95, 18.62], [-0.79, 1.96, 29.15], [-2.73, 2.51, 29.05], [-4.4, 2.6, 27.76], [-1.57, 0.5, 27.76], [-0.76, 1.91, 26.29], [-2.8, 2.62, 26.29], [-4.4, 2.61, 24.83], [-1.58, 0.52, 24.82], [-0.76, 1.91, 23.34], [-2.79, 2.62, 23.36], [-4.4, 2.6, 21.9], [-1.58, 0.52, 21.88], [-0.76, 1.89, 20.36], [-2.77, 2.61, 20.42], [-1.97, 4.07, 19.0], [-1.54, 0.43, 19.1]], "largest_force_eV_per_A": 0.071}, "run_times": ["structure search with the learned potential PET-MAD and D3 (47 atoms): 108 s on 16 vCPUs (AMD EPYC).", "r²SCAN+rVV10 relaxation of a slab in our DFT code, 3 runs (15 to 47 atoms): 33 to 96 s each on 16 vCPUs (AMD EPYC, Intel Xeon).", "r²SCAN+rVV10 single point of a slab in our DFT code, 3 runs (15 to 47 atoms): 17 to 77 s each on 16 vCPUs (AMD EPYC)."]}